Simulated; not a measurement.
{"formula": "Ca2NbO3N", "space_group": "Cmc2_1", "property": "dielectric response", "method": {"name": "r²SCAN perturbation theory, at 0 K", "program": "dft", "known_error": "In our tests against measurements, in r²SCAN, electronic permittivities under 5, in transition metals' compounds, were typically 10% off (4 crystals), and static ones under 20 were 4% off (85, mostly measured at room temperature)."}, "notes": ["The indices and the reflectance, at normal incidence, hold well below the gap and above the vibrations, and the polarisability is by Clausius and Mossotti's relation. A single permittivity is a mean over directions, and the single index and the reflectance follow from the mean electronic permittivity. The principal indices are listed lowest first, and the birefringence is their spread.", "Tensors have x along a and y in the plane of a and b, and a Born tensor is that of the atom at its site's listed position, with a row for each direction of the field. An element's sites are numbered in the structure's order.", "The listed frequencies are harmonic, at Γ and transverse, with each degenerate set given once. Stability away from Γ wasn't calculated.", "The static permittivity is for a cell that keeps its shape, so it leaves out any part from a piezoelectric strain.", "The remaining notes are on the crystal's structure and ground state.", "In a wide-gap oxide of Ti, V, Nb, Ta, Mo or W, the gap in r²SCAN is typically 0 to 15% below the measured edge of absorption, by our tests."], "caution": "Some of these results are doubtful; see the notes after them.", "values": {"static_permittivity": 14.6, "electronic_permittivity": 4.46, "ionic_permittivity": 10.2, "refractive_index": 2.11, "principal_refractive_indices": [1.981, 2.156, 2.191], "birefringence": 0.211, "reflectance_below_the_gap": 0.128, "electronic_polarisability_Å3_per_formula_unit": 12.6, "static_permittivity_tensor": [[10.2, 0, 0], [0, 15.4, 0], [0, 0, 18.3]], "electronic_permittivity_tensor": [[3.92, 0, 0], [0, 4.65, 0], [0, 0, 4.8]], "born_charges_e": [{"site": "Ca", "mean": 2.44, "tensor": [[2.52, 0.27, -0.19], [-0.14, 2.49, 0.21], [0.17, 0.14, 2.32]]}, {"site": "Nb", "mean": 5.56, "tensor": [[4.48, 0, 0], [0, 5.86, -1.06], [0, 0.11, 6.33]]}, {"site": "O1", "mean": -2.51, "tensor": [[-1.57, 0, 0], [0, -3.24, 1.26], [0, 1.07, -2.72]]}, {"site": "O2", "mean": -2.43, "tensor": [[-3.35, 0.36, 0.17], [0.72, -1.99, 0], [0.25, 0, -1.95]]}, {"site": "N", "mean": -3.07, "tensor": [[-1.24, 0, 0], [0, -3.61, 1.66], [0, 2.27, -4.36]]}], "infrared_active_frequencies_cm-1": [116, 171, 203, 211, 231, 235, 243, 243, 250, 266, 272, 287, 302, 321, 335, 355, 364, 371, 381, 409, 421, 447, 488, 514, 531, 536, 559, 642, 745, 927], "permittivity_that_each_adds": [0.35, 0.02, 0.59, 0.41, 0.03, 0.27, 0.05, 0.01, 0.65, 0.13, 0.45, 0.1, 1.52, 0.56, 0.23, 1.49, 0.0, 0.04, 0.76, 0.03, 0.84, 0.07, 0.0, 0.0, 0.58, 0.12, 0.43, 0.0, 0.35, 0.1], "other_optical_frequencies_cm-1": [145, 182, 194, 234, 297, 339, 366, 441, 547], "highest_polar_longitudinal_frequency_cm-1": 973}, "structure": {"cell": {"a": 11.104, "b": 6.1, "c": 5.836}, "sites": [["Ca", "8b", 0.148, 0.155, 0], ["Nb", "4a", 0, 0.3088, 0.4592], ["O", "4a", 0, 0.08, 0.7026], ["O", "8b", 0.1695, 0.2167, 0.398], ["N", "4a", 0, 0.4299, 0.1207]], "relaxed_in": "r²SCAN", "starting_structure": "a guess, made by putting other elements into another crystal's structure, and relaxing or resizing it with learned potentials"}, "ground_state": {"method": "r²SCAN", "program": "dft", "energy_above_hull_meV_per_atom": 2, "magnetic_order": "none"}, "notes_on_the_results": {"notes": ["The k-mesh may be coarse for the vibrations. It wasn't refined further, since a small error in their forces would change the static permittivity by under 4%.", "Of the 10.2 that the ions add to the mean permittivity, 1.52 comes from the vibration at 302 cm⁻¹ (kinetic energy 75% O, 13% Ca and 12% Nb), 1.49 from that at 355 cm⁻¹ (79% O and 16% Nb) and 0.84 from that at 421 cm⁻¹ (36% N, 35% O and 27% Nb). The lowest vibration that adds 0.1 or more is at 116 cm⁻¹ (47% Ca, 33% Nb and 11% O), and adds 0.35. The polar vibrations' mean frequency, weighted by what each adds and taken over inverse squares, is 283 cm⁻¹.", "The lowest optical vibration's kinetic energy is 47% Ca, 33% Nb and 11% O, and the highest one's 84% N and 12% O."]}, "run_times": {"this_property": ["r²SCAN DFPT Γ-point phonons, permittivity and Born charges with their ground state (14 atoms, 48 k-points, further k-points of its own for the field's response): 36 s on 16 vCPUs (Intel Xeon)."]}}